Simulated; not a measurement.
{"step": "SiCl2N(CH3)2* → N(CH3)2* + SiCl2*", "face": "NiSi(111)", "about": "Part of a network of reactions for the thermal atomic layer deposition of NiSi on itself. The slab was cut from the crystal at rev-vdW-DF2's lattice (a = 5.156, b = 3.364, c = 5.600 Å), and is 8.2 Å thick, with its lowest 57% of atoms held and Ni and Si outermost. In rev-vdW-DF2 it had the lowest surface energy, by only 1 to 3%, of 39 endings of 9 low-index faces that aren't polar, each in its smallest cell, at chemical potentials midway between those of the film's equilibria with its two neighbouring solids. In rev-vdW-DF2's tests of this slab with Cl, CO and an adatom, a finer k-mesh than the energies' moved an energy of adsorption by up to 0.01 eV (0.8%), a wider cell (where the site was the same) by 0.009 eV (0.7%), and more held layers by 0.03 eV (2.3%), where the percentages are of those energies' mean size.", "method": "Plane-wave PAW DFT in our DFT code. rev-vdW-DF2 made the structures and vibrations, from starts that learned potentials proposed, and r²SCAN+rVV10, optB88-vdW and RPBE are single points on those structures. optB88-vdW is close kin to rev-vdW-DF2, so their agreement shows little, and RPBE has no dispersion, so it binds large fragments too weakly. A star marks what is adsorbed. Each fragment is alone in its cell on a clean face, where a film that grows is crowded and rough. Energies are electronic, with no zero-point energy unless they say so. The slab is Ni42Si48, with its lowest 51 atoms held, in a cell of 1.16 nm² by 25 Å, with a dipole correction. Its k-mesh is 2×2 shifted for structures and 3×3 shifted for energies, which are extrapolated from a Gaussian smearing of 0.2 eV. Each energy had a search for lower electronic states. rev-vdW-DF2's also tested for a magnet, and the other methods have spin only where it found one. Wavenumbers are with the slab held still, so by the reduced mass the stretch of a bond to one of its atoms is too low, by up to about half where that atom is much the lighter. Reactants and products are each at their lowest found, and apart, from runs that aren't among those timed here. Atoms count as bonded within 1.22 times the sum of their covalent radii plus 0.1 Å, and hollows of different stacking aren't told apart.", "search": "The learned potential PET-MAD began 18 scans and 40 guesses with the bonds half made, and refined the lowest, which it also tried at 24 other places. Another learned potential climbed from 32 copies of the lowest tops. DFT tried 3 of the lowest paths, and a lower one may exist. Moves between sites and conformers are taken to be faster than the step. One calculator jumped between all these structures, which is the likely cause of any warning on its trajectory's energy.", "known_errors": ["Against 15 barriers of small molecules on Ru, Rh, Ir and NiAl, derived from measurements (three are those of functionals that match molecular beams, one of them RPBE), the mean absolute error was 0.41 eV (46% of the mean size) in rev-vdW-DF2, 0.50 (55%) in r²SCAN+rVV10, 0.35 (39%) in optB88-vdW and 0.16 (18%) in RPBE. On average rev-vdW-DF2 put the 7 from the gas 0.56 eV (77%) too low, the 5 splittings on the surface 0.29 eV (31%) too low and the 3 recombinations 0.28 eV (22%) too high. In rev-vdW-DF2, 29 differences between them of over 0.2 eV (0.87 on average) were 58% off, and 86% had the right sign. So rev-vdW-DF2 missed our pass mark (0.2 eV and 25%, with differences under 50% off and 85% right in sign). RPBE met it. Trends between faces are barely tested. No measured case had a halogen, a precursor or a large ligand, or was on Mo or a silicide.", "A random 162 steps were searched again on PET-MAD alone, about three times as hard and from another seed. In rev-vdW-DF2 its top was over 0.1 eV lower (about 14% of a typical barrier) in 24, and that much higher in 11. Only 10 of the lower ones were converged saddles that lead to the products, and those were at most 0.5 eV lower.", "As a test of the program alone, VASP made r²SCAN+rVV10 single points on the same structures for 1099 steps of smaller fragments without spin. Its barriers differed from our DFT code's by a mean 0.004 eV (0.6% of their mean size), and by at most 0.03."], "outcome": "The top is a saddle that was converged on DFT's forces, with a negative curvature along its mode. DFT relaxations from its two sides gave the structures before and after it. Those could stop at 0.05 eV/Å, so either may be a shelf and no true minimum.", "top_above_the_reactants_eV": {"rev-vdW-DF2": 0.73, "r²SCAN+rVV10": 0.8, "optB88-vdW": 0.72, "RPBE": 0.72, "range": "0.08 eV, 11% of their mean size (0.08 eV without RPBE)"}, "reaction_energy_eV": {"rev-vdW-DF2": 0.08, "r²SCAN+rVV10": 0.09, "optB88-vdW": 0.04, "RPBE": -0.22, "range": "0.31 eV, 288% of their mean size (0.05 eV without RPBE)", "signs": "differ, but only by RPBE's"}, "rates": {"about": "By transition-state theory, at kT/h over the highest in free energy of the top and the two sides, with no tunnelling, diffusion or count of equivalent paths. Where two fragments meet, a constant is per site, and is to be multiplied by both coverages. The adsorbate's atoms vibrate harmonically on a rigid slab, with imaginary modes and those under 50 cm⁻¹ raised to that, which understates the entropy of what is loosely bound.", "°C": [200, 300, 400], "forward": {"rev-vdW-DF2_zero_point_change_to_the_top_eV": -0.06, "rev-vdW-DF2_prefactor_over_the_top_at_300_°C_per_s": "3.3e+13", "log10_rate_constant_per_s": {"rev-vdW-DF2": [6.3, 7.6, 8.6], "r²SCAN+rVV10": [5.6, 7.1, 8.1], "optB88-vdW": [6.4, 7.7, 8.6], "RPBE": [6.5, 7.8, 8.7], "range": [0.9, 0.7, 0.6], "range_without_RPBE": [0.8, 0.6, 0.5]}}, "backward": {"rev-vdW-DF2_zero_point_change_to_the_top_eV": 0.0, "rev-vdW-DF2_prefactor_over_the_top_at_300_°C_per_s": "6.2e+11", "log10_rate_constant_per_s": {"rev-vdW-DF2": [4.8, 6.0, 6.9], "r²SCAN+rVV10": [4.3, 5.6, 6.5], "optB88-vdW": [4.5, 5.8, 6.7], "RPBE": [1.7, 3.5, 4.7], "range": [3.1, 2.5, 2.2], "range_without_RPBE": [0.5, 0.4, 0.4]}}}, "in_rev-vdW-DF2": {"apart": {"SiCl2N(CH3)2*": "N to 1 Si; Si to 1 Ni and 1 Si", "N(CH3)2*": "N to 1 Si", "SiCl2*": "Si to 2 Si"}, "along_the_path": {"before": {"eV_against_the_top_on_the_structures_mesh": -0.73, "parting_N5–Si10_Å": 1.93, "bonded": "N to 1 Si; Si to 1 Ni and 1 Si"}, "top": {"eV_against_the_top_on_the_structures_mesh": 0.0, "parting_N5–Si10_Å": 2.8, "bonded": "N to 1 Si; Si to 1 Ni and 1 Si"}, "after": {"eV_against_the_top_on_the_structures_mesh": -0.25, "parting_N5–Si10_Å": 3.71, "bonded": "N to 1 Si; Si to 1 Ni and 1 Si"}}, "at_the_top": {"bonds_to_the_slab_Å": {"N5–Si(s)": [1.79], "Si10–Ni(s)": [2.15], "Si10–Si(s)": [2.72]}, "own_bonds_Å": {"C1–N5": 1.47, "N5–C6": 1.46, "Si10–Cl11": 2.09, "Si10–Cl12": 2.08}, "bader_charge_e": -0.52, "bader_charges_e": {"C1": 0.32, "N5": -1.38, "C6": 0.32, "Si10": 1.6, "Cl11": -0.73, "Cl12": -0.73}, "work_function_eV": {"clean": 4.92, "with_it": 4.61}, "d_band_centre_of_the_bonded_atoms_when_clean_eV": -2.02, "largest_move_of_a_slab_atom_Å": 0.18, "wavenumbers_cm-1": "171i 41 59 64 100 109 120 132 148 212 235 241 272 295 308 500 519 532 915 1030 1066 1110 1130 1217 1385 1408 1410 1426 1428 1447 2868 2880 2952 2956 2987 3008", "structure_Å": "C1 0.00 0.00 2.65; H2 0.17 -0.33 3.69; H3 0.97 0.25 2.19; H4 -0.62 0.92 2.66; N5 -0.65 -1.08 1.90; C6 -1.89 -1.50 2.54; H7 -1.71 -1.70 3.61; H8 -2.28 -2.42 2.09; H9 -2.68 -0.72 2.47; Si10 0.81 -3.46 1.72; Cl11 2.45 -2.51 2.58; Cl12 -0.07 -4.45 3.32; Si(s) -0.51 -1.08 0.11; Si(s) 1.53 -5.27 -0.18; Ni(s) 0.06 -3.35 -0.29"}}, "run_times": ["a search for a fragment's poses with the learned potential PET-MAD (102 atoms): 919 s on 16 vCPUs (AMD EPYC).", "a search for a step's saddles with the learned potential PET-MAD (102 atoms): 2,003 s on 16 vCPUs (AMD EPYC).", "rev-vdW-DF2 search for a saddle and its ends in our DFT code, with the learned potential PET-MAD choosing the steps (102 atoms): 806 s on 16 vCPUs (AMD EPYC).", "rev-vdW-DF2 relaxation of a slab in our DFT code (90 atoms): 40 s on 16 vCPUs (AMD EPYC).", "rev-vdW-DF2 single point on a slab in our DFT code, with a search for lower electronic states, 3 runs (90 to 102 atoms): 27 to 454 s each on 16 vCPUs (AMD EPYC).", "r²SCAN+rVV10 single point on a slab in our DFT code, with a search for lower electronic states, 2 runs (90 to 102 atoms): 126 to 230 s each on 16 vCPUs (AMD EPYC, Intel Xeon).", "optB88-vdW single point on a slab in our DFT code, with a search for lower electronic states, 2 runs (90 to 102 atoms): 44 to 45 s each on 16 vCPUs (AMD EPYC).", "RPBE single point on a slab in our DFT code, with a search for lower electronic states, 2 runs (90 to 102 atoms): 29 to 55 s each on 16 vCPUs (AMD EPYC).", "searches for saddles and their ends with a learned potential, and not DFT (102 atoms): 18 s on one shared H100.", "rev-vdW-DF2 force constants of an adsorbate by finite differences in our DFT code, 2 runs (102 atoms): 657 to 825 s each on 16 vCPUs (AMD EPYC)."]}